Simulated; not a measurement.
{"formula": "K4AuOBr", "space_group": "Cmcm", "property": "Mössbauer parameters", "of": {"nucleus": "197Au"}, "method": {"name": "r²SCAN+rVV10", "program": "dft", "known_error": "Those of linear gold(I) were 11 to 38% too small, and those of square-planar gold(III) up to 1.9 mm/s off, most of all where the measured one is near zero."}, "notes": ["Spin–orbit coupling is left out, which can move the gradients at and beside Au. In our tests it moved some heavy elements' by next to nothing, and Bi's in Bi₂Se₃ by over half.", "The line was fitted to shifts from −1.47 to +2.45 mm/s, so one outside that range may be further off.", "The remaining notes are on the crystal's structure and ground state.", "In our tests on compounds of Rh, Ir, Pd, Pt or Au with oxygen or a halogen, the gap in r²SCAN+rVV10 was typically 30 to 50% narrower than HSE06's, which may itself be too wide."], "structure": {"cell": {"a": 7.232, "b": 16.407, "c": 7.227}, "sites": [["K", "4c", 0, 0.0936, 0.25], ["K", "4c", 0, 0.4048, 0.25], ["K", "8d", 0.25, 0.25, 0], ["Au", "4c", 0, 0.6062, 0.25], ["O", "4c", 0, 0.2496, 0.25], ["Br", "4c", 0, 0.8928, 0.25]], "relaxed_in": "r²SCAN+rVV10", "starting_structure": "a calculated one from the Alexandria database"}, "values": {"sites": {"Au": {"isomer_shift_mm_per_s": null, "quadrupole_splitting_mm_per_s": -0.04, "Vzz_1e21_V_per_m2": -0.38, "asymmetry": 0.26, "Vzz_axis": "along b (towards a neighbouring K)"}}}, "ground_state": {"method": "r²SCAN+rVV10", "program": "dft", "energy_above_hull_meV_per_atom": 30, "magnetic_order": "none"}, "notes_on_the_results": {"notes": ["The parameters are for atoms at rest. Velocities are for the γ ray of 77.3 keV. The splitting has the sign of eQVzz, for the ground level's tabulated quadrupole moment Q of +547 mb (Stone, IAEA, INDC(NDS)-0833, 2021).", "At Au the isomer shift comes out as +8.14 mm/s.", "By Löwdin's projections in the DFT code, Au's d orbitals hold 9.96 electrons, and dxy + dx²−y² − (dxz + dyz)/2 − dz² is 0.00, with z along the axis of Vzz. These counts move charge from anions to cations, so they compare only between sites with like neighbours, and to about 0.03 electron. A positive imbalance makes Vzz more positive, but uneven p orbitals, which aren't counted, often outweigh it.", "The isomer shift is against a source in Pt, from the density at the nucleus by a straight line that is fitted to the measured shifts of 12 sites. It misses those by nearly a fifth of their range, so the shift isn't given as a value."]}, "run_times": {"this_property": ["r²SCAN+rVV10 single point with electric field gradients (14 atoms, 90 k-points): 40 s on 4 vCPUs (Intel Xeon).", "r²SCAN+rVV10 single point (14 atoms, 90 k-points): 78 s on 4 vCPUs (Intel Xeon).", "Together these used 7.9 vCPU-minutes."]}}